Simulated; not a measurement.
{"formula": "FrAlTe2", "space_group": "C2/c", "property": "refractive index and optical absorption", "method": {"name": "r²SCAN+rVV10 by independent particles, moved to HSE06's gap, without excitons, local fields, phonons or spin–orbit coupling", "program": "dft", "known_error": "In our tests on 54 crystals with direct gaps over 1.2 eV, it missed the refractive index measured below the gap by 3% on average, while Abbe numbers were about a quarter too high, and absorption near the edge was often only half the measured."}, "notes": ["If p, d or f levels of Te form a band edge, spin–orbit coupling mixes them, which can brighten a weak or forbidden transition, though not one that parity forbids.", "The onsets share the error of HSE06's gap. In our tests on 150 semiconductors to which it gave 1 to 4 eV, HSE06 missed the measured gap by 0.3 eV on average, and was up to about 1 eV too narrow in ionic ones.", "Coordinates of k are in the reciprocal axes of the conventional cell.", "The remaining notes are on the crystal's structure and ground state.", "Nearly all the compounds of Fr from which the hull is built are copies of like elements' compounds, so a missing competing phase is likelier than usual.", "The gap in r²SCAN+rVV10 is typically 20 to 30% too narrow, by our tests."], "caution": "Some of these results are doubtful; see the notes after them.", "structure": {"cell": {"a": 8.14, "b": 13.473, "c": 6.577, "beta": 114.07}, "sites": [["Fr", "4e", 0, 0.1369, 0.25], ["Al", "4e", 0, 0.5023, 0.25], ["Te", "8f", 0.1892, 0.3897, 0.0996]], "relaxed_in": "r²SCAN+rVV10", "starting_structure": "a guess, made by putting other elements into another crystal's structure, with its cell estimated from like compounds, by learned potentials and a fit to DFT's volumes"}, "values": {"refractive_index_at_long_wavelengths": 2.24, "electronic_permittivity": 5.04, "refractive_index_at_589_nm": 2.38, "refractive_index_at_589_nm_by_polarisation": {"perpendicular to the bc plane": 2.31, "along b": 2.36, "along c": 2.46}, "birefringence_at_long_wavelengths": 0.127, "birefringence_at_589_nm": 0.147, "abbe_number": 12, "onset_of_direct_absorption_at_1_per_μm_eV": 3.2, "onset_above_band_gap_eV": 0.5, "onset_of_direct_absorption_at_10_per_μm_eV": 3.82, "direct_absorption_at_589_nm_per_μm": 0, "efficiency_of_an_ideal_solar_cell_0.5_μm_thick_by_direct_absorption_percent": 2.7}, "ground_state": {"method": "r²SCAN+rVV10", "program": "dft", "energy_above_hull_meV_per_atom": 0, "magnetic_order": "none"}, "notes_on_the_results": {"notes": ["Every transition is moved up by 0.38 eV, which makes the least direct gap 2.97 eV, as in HSE06. The band gap in HSE06 is 2.70 eV, and without phonons nothing is absorbed between the two.", "The transition across r²SCAN+rVV10's least direct gap, at a point near k = (0.3, 0, −0.6), is weak: its Kane energy 2|p|²/m is 0.10 eV, as a mean over polarisations. The first transition at that point whose mean Kane energy is 1 eV or more lies 1.64 eV higher.", "The polarisations' onsets lie close together: their spread, from where one reaches 1 per μm to where all do, is 0.05 eV.", "Up to 10 eV, the mean ε₂, smoothed by 0.1 eV, has a peak of 11 at 5.2 eV.", "Sunlight (AM1.5G) offers 4.0 mA/cm² above the band gap of 2.70 eV, of which a film 500 nm thick on a mirror, with no reflection at its front, absorbs 1.3 by direct transitions. With only the radiative loss of a perfect absorber with that gap, a film's efficiency would be 2.7%.", "Spin–orbit coupling, which is left out, narrows the least direct gap by 0.09 eV, and may move the onsets by as much."]}, "run_times": {"this_property": ["HSE06 single point with band energies (8 atoms, 36 k-points, bands at 8 k-points): 29 s on 16 vCPUs (Intel Xeon).", "r²SCAN+rVV10 single point with independent-particle optics, 2 runs (8 atoms, 63 k-points): 55 s (1 k-point for the optics, 22 empty bands) and 9.4 min (55 empty bands, k·p interpolation between the k-points) on 4 vCPUs (Intel Xeon).", "Together these used 49 vCPU-minutes."]}}